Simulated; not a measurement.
{"formula": "Ba12IrAg6", "space_group": "R-3", "property": "electric field gradients and quadrupole couplings", "method": {"name": "r²SCAN", "program": "dft", "known_error": "These runs use's own PAW data, which differ from the ground state's."}, "notes": ["The gradients are for atoms at rest. Vzz is the tensor's principal value of largest size. A coupling is the size of eQVzz/h, for the isotope's tabulated quadrupole moment Q (Stone, IAEA, INDC(NDS)-0833, 2021). A site's number counts its element's sites in the structure's order.", "Spin–orbit coupling is left out, which can move the gradients at and beside Ir. In our tests it moved some heavy elements' by next to nothing, and Bi's in Bi₂Se₃ by over half."], "caution": "Some of these results are doubtful; see the notes after them.", "structure": {"cell": {"a": 14.639, "c": 13.968}, "sites": [["Ba", "18f", 0.0272, 0.217, 0.3953], ["Ba", "18f", 0.0429, 0.1913, 0.8828], ["Ir", "3a", 0, 0, 0], ["Ag", "18f", 0.047, 0.2688, 0.6447]], "relaxed_in": "r²SCAN", "starting_structure": "a calculated one from the Alexandria database"}, "values": {"sites": {"Ba1": {"Vzz_1e21_V_per_m2": 3.92, "asymmetry": 0.82, "isotope": "137Ba", "quadrupole_coupling_size_MHz": 22.4, "highest_NQR_line_MHz": 12.4}, "Ba2": {"Vzz_1e21_V_per_m2": 3.06, "asymmetry": 0.91, "isotope": "137Ba", "quadrupole_coupling_size_MHz": 17.5, "highest_NQR_line_MHz": 9.87}, "Ir": {"Vzz_1e21_V_per_m2": -6.51, "asymmetry": 0.0, "Vzz_axis": "along c", "isotope": "191Ir", "quadrupole_coupling_size_MHz": 129, "highest_NQR_line_MHz": 64.3}, "Ag": {"Vzz_1e21_V_per_m2": 5.25, "asymmetry": 0.61}}}, "ground_state": {"method": "r²SCAN", "program": "dft", "energy_above_hull_meV_per_atom": 54, "magnetic_order": "none", "kind_of_order_is_decided_in_this_method": false}, "notes_on_the_results": {"notes": ["By Löwdin's projections in the DFT code, Ir's d orbitals hold 8.34 electrons, and dxy + dx²−y² − (dxz + dyz)/2 − dz² is −0.01, with z along the axis of Vzz. These counts move charge from anions to cations, so they compare only between sites with like neighbours, and to about 0.03 electron. A positive imbalance makes Vzz more positive, but uneven p orbitals, which aren't counted, often outweigh it.", "The gradient at Ir is less sure than the known error says.", "At Ba1, Ba2 and Ag, a coarser mesh of k-points may change the gradient by up to a quarter, or by 0.04 × 10²¹ V/m² where it is small.", "Where the asymmetry is near 1, Vzz's sign and axis say little."]}, "run_times": {"this_property": ["r²SCAN single point with electric field gradients (19 atoms, 250 k-points): 59 s on 16 vCPUs (Intel Xeon).", "r²SCAN single point with electric field gradients on a coarser k-mesh as a check (19 atoms, 5×5×5 k-mesh): 2.3 min on 4 vCPUs (Intel Xeon).", "r²SCAN single point (19 atoms, 5×5×5 k-mesh): 33 s on 16 vCPUs (Intel Xeon).", "Together these used 34 vCPU-minutes."]}}